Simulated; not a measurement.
{"formula": "Cr2MnSi6", "space_group": "C222", "property": "Bader charges", "method": {"name": "r²SCAN, with Bader's analysis of the density", "program": "our DFT code", "known_error": "In our tests on over 100 crystals, our DFT code's and VASP's mean charges of an element differed by 0.01 e in the median, and by about 0.3 e at most, in perchlorates, where our DFT code's match a calculation with all the electrons."}, "notes": ["A Bader charge is not an oxidation state: in a salt it's usually smaller, and in an alloy it also counts how the atoms share the space.", "Our own script averages the atoms' charges, and gives any maximum of the density on a bond between two like atoms of a non-metal or metalloid to those atoms.", "Electrons between the atoms, as in an electride, count as an atom's unless the density has a maximum there.", "The remaining notes are on the crystal's structure and ground state.", "r²SCAN puts the magnetic metals Cr, Fe and Co too low in energy beside many of their compounds, so one that has been made can seem unstable, most of all where that element is among its competing phases.", "r²SCAN can give a metal moments that are too large, or that the real one lacks, and can choose the wrong order."], "caution": "The crystal's structure or ground state is in some doubt; see the notes after the results.", "structure": {"cell": {"a": 4.339, "b": 7.589, "c": 6.336}, "sites": [["Cr", "4k", 0.25, 0.25, 0.6648], ["Mn", "2a", 0, 0, 0], ["Si", "4g", 0, 0.3333, 0], ["Si", "8l", 0.2497, 0.0837, 0.3337]], "relaxed_in": "r²SCAN", "starting_structure": "a calculated one from the Alexandria database"}, "values": {"mean_charges_e": {"Cr": 0.44, "Mn": 0.16, "Si": -0.17}, "mean_basin_volumes_Å3": {"Cr": 9.9, "Mn": 10.4, "Si": 12.4}}, "ground_state": {"method": "r²SCAN", "program": "our DFT code", "energy_above_hull_meV_per_atom": 69, "magnetic_order": "antiferromagnetic", "kind_of_order_is_decided_in_this_method": false}, "notes_on_the_results": {"notes": ["The remaining notes are on the crystal's structure and ground state.", "The magnetic order is undecided, since the lowest states are too close to rank with confidence.", "In its magnetic order, a distortion shifts atoms by up to 0.02 Å, which is averaged out in the structure that is given."]}, "run_times": {"this_property": ["Our DFT code, r²SCAN single point with Bader charges (18 atoms, 480 k-points, spin-polarised): 87 s on 16 vCPUs (AMD EPYC)."]}}